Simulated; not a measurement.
{"formula": "AcRhRuO6", "space_group": "P312", "property": "electric field gradients and quadrupole couplings", "method": {"name": "r²SCAN", "program": "dft", "known_error": "In our tests on 74 crystals, none a known magnet or with a U, 83 quadrupole couplings lay typically 10% from the measured ones, but small ones can be far off, and in four salts with nearly degenerate d orbitals Fe's Mössbauer splittings were mostly 1.6 to 3 times too large."}, "notes": ["The gradients are for atoms at rest. Vzz is the tensor's principal value of largest size. A coupling is the size of eQVzz/h, for the isotope's tabulated quadrupole moment Q (Stone, IAEA, INDC(NDS)-0833, 2021).", "We haven't compared a gradient at Ac with measurement, so the known error doesn't cover it.", "The values leave out spin–orbit coupling.", "The remaining notes are on the crystal's structure and ground state.", "Without a U, r²SCAN can turn an insulating oxide or halide with moments into a metal.", "The magnetic orders were compared without spin–orbit coupling, which is strong on Rh and Ru, and can change which is lowest.", "r²SCAN can give a metal moments that are too large, or that the real one lacks, and can choose the wrong order."], "caution": "Some of these results are doubtful; see the notes after them.", "values": {"sites": {"Rh": {"Vzz_1e21_V_per_m2": -13.0, "asymmetry": 0.64}, "Ac": {"Vzz_1e21_V_per_m2": -13.3, "asymmetry": 0.3}, "Ru": {"Vzz_1e21_V_per_m2": 4.28, "asymmetry": 0.46, "isotope": "101Ru", "quadrupole_coupling_size_MHz": 47.6, "highest_NQR_line_MHz": 13.7}, "O": {"Vzz_1e21_V_per_m2": -6.1, "asymmetry": 0.61, "isotope": "17O", "quadrupole_coupling_size_MHz": 3.77, "highest_NQR_line_MHz": 1.07}}}, "structure": {"cell": {"a": 5.236, "c": 5.288}, "sites": [["Rh", "1a", 0, 0, 0], ["Ac", "1d", "1/3", "2/3", 0.5], ["Ru", "1e", "2/3", "1/3", 0], ["O", "6l", 0.3394, 0.0469, 0.7959]], "relaxed_in": "r²SCAN", "starting_structure": "a calculated one from the Alexandria database"}, "ground_state": {"method": "r²SCAN", "program": "dft", "energy_above_hull_meV_per_atom": 23, "magnetic_order": "ferrimagnetic", "kind_of_order_is_decided_in_this_method": false}, "notes_on_the_results": {"notes": ["By Löwdin's projections, O's p orbital along the axis of Vzz holds 1.72 electrons, and the two across it 1.57 each on average. These counts move charge from anions to cations, so they compare only between sites with like neighbours, and to about 0.03 electron. In our tests an imbalance of under 0.2 electron followed the gradient poorly.", "At Rh, Ac and Ru, a coarser mesh of k-points may change the gradient by up to a quarter, or by 0.04 × 10²¹ V/m² where it is small.", "The gradients are those of the magnetic state, whose order, uneven filling of the orbitals or slight distortion can give a site a gradient or an asymmetry that the structure's symmetry forbids. Where it makes a site's atoms differ, the largest is given. Vzz runs from −6.10 to −4.94 at O. An NQR line leaves out the hyperfine field of that order, which would split it.", "The remaining notes are on the crystal's structure and ground state.", "The magnetic order is undecided, since the lowest states are too close to rank with confidence.", "A distortion to a lower symmetry strains the crystal by up to 1.2% and shifts atoms by up to 0.04 Å, which is averaged out in the structure that is given."]}, "run_times": {"this_property": ["r²SCAN single point with electric field gradients, 2 runs (9 atoms, spin-polarised): 2.4 min (1,536 k-points) and 3.5 min (3,072 k-points) on 16 vCPUs (Intel Xeon).", "r²SCAN single point (9 atoms, 720 k-points, spin-polarised): 1.7 min on 16 vCPUs (Intel Xeon).", "Together these used 2.0 vCPU-hours."]}}